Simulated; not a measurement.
{"film": "amorphous Sn–Zn oxide (Sn:Zn = 1:2)", "defect": "a proton", "series": "Protons in whole cells of amorphous oxides, from film to film", "method": "Plane-wave PAW DFT in our DFT code, at the one k-point (¼, ¼, ¼) and at the film's own fixed lattice. r²SCAN found the structures, with the middle of a smooth cutoff at 330 eV in the searches and then at 540 eV. HSE06, DD-PBE0 and HISS are single points at those structures, at 510 eV. DD-PBE0 has 1/ε∞ = 0.269 of exact exchange, by the film's calculated ε∞, and HISS is a double range-separated hybrid. An even number of electrons was relaxed without spin, and then tested for a lower magnetic state in r²SCAN, but not in the hybrids. \"HSE06, relaxed\" has each structure converged again in HSE06. The search alone was at the k-point (½, ½, ½). A site is named by the metals about its O in the perfect film. The proton was relaxed from three starts on every O, and from more on the lower ones, with no anneal of the film. The hydride was relaxed in holes throughout the cell, and again about the lowest. A minimum or a hop wasn't kept if its atoms that move over 0.5 Å are 20 or more, and form a chain across the cell, and so join their own images. A glass can relax for good when it's disturbed. So at low or limiting minima the defect was undone and the film relaxed, and any gain of over 0.05 eV was added back there, and at each minimum that is nearer to that film than to the first. That test can miss a gain, so a low site may still owe some of its depth to one. It can also find a gain that a form hadn't taken, which puts that form too high. At −1, H was also searched throughout the cell as a hydroxyl beside two electrons that metals trap, mostly by drawing two metals together as the O between them made way, or by making room for a lone pair on any Sn, Sb or Ge. That search was at (¼, ¼, ¼), and passed over any form whose undoing left the glass itself lower. Each such form has its own correction for images. It had no hops, so how fast it arises is unknown. Hops between those minima were then tried in rounds, the likeliest to carry the flow first, by nudged elastic bands or from guessed saddles, and each saddle was converged and relaxed down both sides. It gets the lesser of their gains, and lies no lower than either. A converged elastic band also joins its own ends, at its top, and a low one that failed to was run longer, with twice the images. A band can step over a narrow saddle or a gain, or pass through a minimum or a hop that spans the cell, and so may join its ends too low. The search paired only minima whose O lie within 3.5 Å in the perfect film, and tried at most two hops between two O. But the film can shift two O together, so a last stage also allowed pairs whose O lie further apart, and any hop that was guessed to be low. It tried those that were likely to lower the way across, in up to six rounds. The long-range barrier is the top of the lowest way that was found from a site to its own periodic image, over the cell's lowest site, without the zero-point energy. The diffusivity D is that of one defect in equilibrium on the whole periodic network, as the mean of three axes. The search aims at the lowest way in any direction, so D is often that of one channel, which repeats from cell to cell. Rates are from harmonic transition-state theory with quantum modes and no thermal expansion, times Skodje and Truhlar's tunnelling factor for a parabolic barrier. A prefactor is one saddle's rate divided by exp(−barrier/kT), so it includes the zero-point energy, which the barrier leaves out. Every method's rate has r²SCAN's prefactor, in which any other mode within 15 cm⁻¹ of zero counts as 15. The modes are the whole cell's, at the search's settings. A site's share of the time includes its vibrations' free energy, and a rate from the lowest site counts only for that site's share. Only the sites and saddles that matter most were converged at 540 eV, and have their own hybrids and modes. The rest keep the search's energies, moved as those moved on average, though a hybrid can reorder them by a few tenths of an eV. A step's free energy is never taken as lower than that of either end. Where unconverged minima more than halved D in that way, the weightiest were converged too. A missed hop would make D too low, and a missed deeper site too high. A real film also has rarer and deeper sites than one cell, and other defects that trap, so fewer defects should move more slowly there. A formation energy has the Fermi level at the same method's conduction edge, with the atoms at rest, counts O from ½O₂ and H from ½H₂, and has Kumagai and Oba's correction for a charge's images, as the mean over the cell's converged structures at that charge. The level is the Fermi level at which the lowest forms that were found at the two charges tie, wherever they lie in the cell. It's counted from that edge, so one in the gap is negative. D at the edge is for the Fermi level at the conduction edge, if the proton freely becomes the cell's lowest hydride or, where that was searched, its lowest hydroxyl beside two trapped electrons, which are assumed not to move. It counts H's own three modes in each. A hydride can in fact hop, which may raise it by several decades where the (+1/−1) level is in the gap, while a lower form at −1 would lower it. A metal counts as bonded to O and to H within 2.6 and 2.35 Å for Sn and 2.5 and 2.25 Å for Zn. A bond to O is broken or made if it passes that by 0.15 Å on both sides.", "film's_making": "The film is modelled by 6 cubic and periodic cells of 154 atoms, with no surface and no hydrogen of their own. They're fully oxidised (Sn at +4, Zn at +2), so no cation dopes them, and they have no carriers. A learned potential cooled each from a melt, at 30 K/ps from 1,900 to 700 K, at no pressure. Its cations began mixed at random, and cells so small can't show whether they would separate. 1 more of this film's cells was dropped for beginning to crystallise. r²SCAN relaxed the cells to zero pressure, though a cube keeps a shear stress, mostly of 1 to 2 GPa, and aged them: it put a vacancy (neutral, and +2) or a proton at each O, or a hydride beside each metal atom, relaxed, undid that and relaxed again, and kept forms that were over 0.04 eV lower with no O–O or metal–metal bond. A wider search can still find lower ones. A sputtered or ALD film isn't made so, and its structure may differ.", "known_errors": "The following tests are of the same methods in amorphous In–Ga–Zn oxides, and not in this film. In six cells of different compositions, r²SCAN's search went on with more starts at every O and about 70% more hops, but within its limits on which minima it pairs. That moved the barrier by at most 0.04 eV (3%), and D at 300 °C by at most 0.4 of a decade. An anneal by a learned potential, of 32 ps at up to 900 K, then led to a deeper site in two, by 0.12 and 0.18 eV (9 and 15% of the barrier, and about a decade in D), or in all six, by up to 0.5, if changes that span the cell count. In 14 cells the lowest site and the two weightiest saddles were converged again in a cell eight times as large, in r²SCAN at the lower cutoff and with no new search. The heights of 27 saddles moved by 0.12 eV (root mean square; 9% of the mean barrier), and by up to 0.3, while 1 didn't converge. None of those cells was of lowered density. Some of a site's depth in a hybrid may be a gain of the film's that r²SCAN lacks. The remaining tests were of single hops in such films. At the full cutoff and with opposite finite differences, 12 hops' r²SCAN prefactors moved by 0.08 of a decade (root mean square; 20%), but the harmonic approximation itself wasn't tested. At the same structures, 31 r²SCAN barriers differed in VASP by 0.05 eV (root mean square; 6%). Against the RPA at the same structures, 36 barriers of defects with H were on average 12% lower in r²SCAN, and 7 to 8% in HSE06 and DD-PBE0, while HISS's scattered by 12%. For 24 of bare vacancies, the root mean square difference was 5% in HSE06 and DD-PBE0, 10% in r²SCAN and 14% in HISS.", "lab_check": "Nothing that this method gives for defects in this film has been checked against measurements. Against six measured amorphous oxides with Sn or Mg, HSE06's gaps were on average 31% too narrow, and HISS's and DD-PBE0's 12 and 15% off (root mean squares). What follows is of the same method in oxides of In, Ga and Zn alone. For H⁺ in crystalline In₂O₃, HSE06's diffusivity at 450 °C was 6 times the measured one, within our bar of 30 times, but its activation energy was 44% (0.21 eV) too high, which misses our bar of 25%. In amorphous InGaZnO₄, HSE06's diffusivity (a geometric mean of eight cells) was off from four measured ones by a factor of 12 (from the logarithms' root mean square), within the bar of 30, being about 12 times too low at 100 °C and 19 times too high at 400. Its activation energy was 54% (0.44 eV) over the slope through those four, which misses the bar of 25%, and the other methods' were 46 to 68% over. The search was widened after the first comparison, in which HSE06 had a factor of 14 and 61%. The four are from one study, by way of a later paper's figure, of films rich in H whose ratio we took to be 1:1:1, and don't lie on one line: deuterium's slope up to 200 °C is 0.89 eV, and H's from 300 °C is 1.29. In crystalline ZnO, where we set no bar as measured slopes disagree, HSE06's diffusivity at 300 °C was about 85 times two measured ones, which traps may lower. Models of films' anneals and transistors' drift that were built on like calculations have missed their tests against measurements.", "cell": {"name": "cell 1", "atoms": "Sn22 Zn44 O88", "side_Å": 12.36, "film's_density_g/cm³": 5.98, "defects_per_cm³": "5e+20"}, "search": "399 relaxations and 414 tried hops (9 of them in the last stage) gave 343 minima and 297 saddles that were kept. Of those, 8 sites and 9 tops were converged at 540 eV and kept, which in r²SCAN at 300 °C have 98% of the defect's time and 73% of the resistance. The main ones are given.", "lowest_sites": [{"site": "O 89 (SnZn2)", "hydrogen": [{"nearest_O_Å": 0.978, "next_O_Å": 1.72, "between_those_O_Å": 2.66, "nearest_O's_metals": "Sn at 2.04 Å (6 O), Zn at 2.15 Å (5 O)", "Bader_charge_e": 0.6}], "film's_change": {"furthest_move": "Zn by 1.63 Å", "move_over_0.5_Å": "2 Zn and 3 O", "bonds_broken": "4 Zn–O", "bonds_made": "2 Zn–O"}, "over_the_lowest_eV": {"r²SCAN": 0.0, "HSE06": 0.0, "DD-PBE0": 0.0, "HISS": 0.0, "HSE06, relaxed": 0.0}, "share_of_the_defect's_time_in_r²SCAN": {"100 °C": "2%", "400 °C": "1%"}}, {"site": "O 89 (SnZn2)", "hydrogen": [{"nearest_O_Å": 0.978, "next_O_Å": 1.7, "between_those_O_Å": 2.65, "nearest_O's_metals": "Sn at 2.04 Å (6 O), Zn at 2.14 Å (5 O)", "Bader_charge_e": 0.6}], "film's_change": {"furthest_move": "Zn by 1.59 Å", "move_over_0.5_Å": "3 Zn and 4 O", "bonds_broken": "5 Zn–O", "bonds_made": "2 Zn–O"}, "over_the_lowest_eV": {"r²SCAN": 0.02, "HSE06": 0.1, "DD-PBE0": 0.12, "HISS": 0.25, "HSE06, relaxed": 0.09}, "share_of_the_defect's_time_in_r²SCAN": {"100 °C": "40%", "400 °C": "25%"}}, {"site": "O 89 (SnZn2)", "hydrogen": [{"nearest_O_Å": 0.984, "next_O_Å": 1.75, "between_those_O_Å": 2.71, "nearest_O's_metals": "Sn at 2.05 Å (6 O), Zn at 2.21 Å (6 O)", "Bader_charge_e": 0.6}], "film's_change": {"furthest_move": "Zn by 1.48 Å", "move_over_0.5_Å": "4 Zn and 3 O", "bonds_broken": "7 Zn–O", "bonds_made": "4 Zn–O"}, "over_the_lowest_eV": {"r²SCAN": 0.06, "HSE06": 0.12, "DD-PBE0": 0.14, "HISS": 0.29, "HSE06, relaxed": 0.11}, "share_of_the_defect's_time_in_r²SCAN": {"100 °C": "28%", "400 °C": "29%"}}, {"site": "O 89 (SnZn2)", "hydrogen": [{"nearest_O_Å": 0.981, "next_O_Å": 1.76, "between_those_O_Å": 2.72, "nearest_O's_metals": "Sn at 2.06 Å (6 O), Zn at 2.20 Å (5 O)", "Bader_charge_e": 0.6}], "film's_change": {"furthest_move": "Zn by 1.49 Å", "move_over_0.5_Å": "3 Zn and 2 O", "bonds_broken": "5 Zn–O", "bonds_made": "3 Zn–O"}, "over_the_lowest_eV": {"r²SCAN": 0.08, "HSE06": 0.15, "DD-PBE0": 0.17, "HISS": 0.31, "HSE06, relaxed": 0.11}, "share_of_the_defect's_time_in_r²SCAN": {"100 °C": "24%", "400 °C": "36%"}, "notes": ["Converging it again in HSE06 moved an atom by 0.4 Å, to the same structure as another site, so the two count once in relaxed HSE06."]}], "lowest_way_across_in_r²SCAN": {"steps": 16, "sites": "O 68 (SnZn3), O 104 (SnZn2), O 93 (SnZn2), O 89 (SnZn2), O 128 (SnZn3), O 129 (Sn2Zn), O 143 (Sn2), O 68 (SnZn3)"}, "limiting_steps": [{"step": "the proton moves to another O", "top": "a saddle", "sites": ["Sn2", "SnZn3"], "H_moves_Å": 1.25, "film's_change": {"furthest_move": "O by 0.30 Å"}, "hydrogen": [{"nearest_O_Å": 1.209, "next_O_Å": 1.24, "between_those_O_Å": 2.34, "nearest_O's_metals": "Sn at 2.04 Å (6 O), Sn at 2.05 Å (6 O)", "Bader_charge_e": 0.6}], "atoms_within_3.5_Å_of_the_moving_H_xyz": "H 0.00 0.00 0.00; O 1.17 0.31 0.05; O -0.90 -0.47 -0.71; Sn 1.09 -0.72 -1.71; Zn -1.64 1.19 -1.27; Sn 1.34 2.34 -0.03; Zn -2.56 -1.34 0.03; O -0.35 2.63 -1.23; O 1.12 -2.58 -0.81; Zn 0.20 -2.81 0.89; O 0.18 2.68 1.62; O -1.64 -2.63 1.32; O 0.87 1.02 -3.23", "imaginary_wavenumber_cm⁻¹": 1040, "over_the_lowest_site_eV": {"r²SCAN": 1.19, "HSE06": 1.24, "DD-PBE0": 1.26, "HISS": 1.37, "HSE06, relaxed": 1.24}, "prefactor_from_r²SCAN's_lowest_site_THz": {"100 °C": 600.0, "200 °C": 220.0, "300 °C": 130.0, "400 °C": 86.0}, "share_of_the_network's_resistance_in_r²SCAN": {"100 °C": "20%", "400 °C": "37%"}, "sets_the_barrier_in": ["r²SCAN"]}, {"step": "the film rearranges about the defect", "top": "a saddle", "sites": ["SnZn3"], "H_moves_Å": 1.16, "film's_change": {"furthest_move": "Zn by 1.53 Å", "move_over_0.5_Å": "2 Zn", "bonds_broken": "2 Zn–O", "bonds_made": "3 Zn–O"}, "hydrogen": [{"nearest_O_Å": 0.973, "next_O_Å": 2.15, "between_those_O_Å": 2.91, "nearest_O's_metals": "Zn at 1.92 Å (4 O), Sn at 2.32 Å (6 O), Zn at 2.43 Å (3 O)", "Bader_charge_e": 0.58}], "atoms_within_3.5_Å_of_the_moving_H_xyz": "H 0.00 0.00 0.00; O -0.12 0.19 -0.95; O -0.58 -1.61 1.29; Zn -2.33 -0.56 -0.28; Zn -0.60 2.03 -1.22; Zn 1.26 -1.92 0.97; O 2.28 1.17 0.05; Sn 2.10 0.17 -1.61; O 2.13 -1.72 -0.76; O -2.72 0.69 0.96; O -2.12 -2.12 -1.24; Zn -1.44 -3.02 0.27", "imaginary_wavenumber_cm⁻¹": 79, "over_the_lowest_site_eV": {"r²SCAN": 1.08, "HSE06": 1.16, "DD-PBE0": 1.17, "HISS": 1.24, "HSE06, relaxed": 1.17}, "prefactor_from_r²SCAN's_lowest_site_THz": {"100 °C": 5.4, "200 °C": 5.4, "300 °C": 5.4, "400 °C": 5.5}, "share_of_the_network's_resistance_in_r²SCAN": {"100 °C": "32%", "400 °C": "6%"}}, {"step": "the film rearranges about the defect", "top": "a shallow minimum, from which the path falls with no saddle", "sites": ["SnZn3"], "H_moves_Å": 0.13, "film's_change": {"furthest_move": "O by 0.92 Å", "move_over_0.5_Å": "2 O and 2 Zn", "bonds_broken": "2 Zn–O", "bonds_made": "1 Sn–O and 2 Zn–O"}, "hydrogen": [{"nearest_O_Å": 0.976, "next_O_Å": 2.13, "between_those_O_Å": 2.67, "nearest_O's_metals": "Zn at 2.03 Å (4 O), Zn at 2.09 Å (4 O), Sn at 2.33 Å (6 O)", "Bader_charge_e": 0.58}], "atoms_within_3.5_Å_of_the_moving_H_xyz": "H 0.00 0.00 0.00; O -0.50 -0.09 -0.83; O 2.03 0.56 -0.28; Zn -1.03 1.88 -0.77; Sn 1.54 -0.41 -1.90; Zn -2.22 -1.09 -0.21; O 0.15 2.29 0.96; Zn 0.63 -2.57 0.71; O -1.21 -2.35 1.10; O 1.53 -2.33 -1.00; Sn 1.84 2.57 -0.27; O -3.16 0.10 0.91; O 0.23 3.06 -1.55", "over_the_lowest_site_eV": {"r²SCAN": 1.17, "HSE06": 1.37, "DD-PBE0": 1.41, "HISS": 1.64}, "share_of_the_network's_resistance_in_r²SCAN": {"100 °C": "16%", "400 °C": "13%"}, "notes": ["Converging it again in HSE06 moved an atom by 0.8 Å, to another structure, so that has no value."]}, {"step": "the proton moves to another O", "top": "a saddle", "sites": ["SnZn3", "Sn2Zn"], "H_moves_Å": 2.11, "film's_change": {"furthest_move": "O by 0.55 Å", "move_over_0.5_Å": "1 O", "bonds_broken": "1 Zn–O", "bonds_made": "1 Zn–O"}, "hydrogen": [{"nearest_O_Å": 1.245, "next_O_Å": 1.27, "between_those_O_Å": 2.5, "nearest_O's_metals": "Zn at 2.00 Å (4 O), Sn at 2.11 Å (6 O), Sn at 2.29 Å (6 O)", "Bader_charge_e": 0.62}], "atoms_within_3.5_Å_of_the_moving_H_xyz": "H 0.00 0.00 0.00; O 0.19 1.03 -0.67; O -0.22 -0.88 0.89; Zn 0.29 1.94 1.11; Zn 0.05 -2.62 0.13; O -1.46 -0.45 -2.22; Zn -2.18 -0.65 1.45; Sn 2.25 1.17 -1.09; O 2.69 -0.70 -0.45; Sn -1.37 1.52 -2.27; O 1.17 0.98 2.65; O -2.39 2.03 -0.60; Sn 0.51 -0.88 3.04; O 2.27 2.25 0.68; O 0.93 -2.78 -1.64", "imaginary_wavenumber_cm⁻¹": 1159, "over_the_lowest_site_eV": {"r²SCAN": 1.1, "HSE06": 1.29, "DD-PBE0": 1.33, "HISS": 1.64, "HSE06, relaxed": 1.29}, "prefactor_from_r²SCAN's_lowest_site_THz": {"100 °C": 63000.0, "200 °C": 15000.0, "300 °C": 6400.0, "400 °C": 3700.0}, "share_of_the_network's_resistance_in_r²SCAN": {"100 °C": "0%", "400 °C": "0%"}, "sets_the_barrier_in": ["HSE06", "DD-PBE0", "HISS", "HSE06, relaxed"]}], "long-range_barrier_eV": {"r²SCAN": 1.19, "HSE06": 1.29, "DD-PBE0": 1.33, "HISS": 1.64, "HSE06, relaxed": 1.29}, "its_range_across_methods": {"eV": 0.46, "percent_of_their_mean": 34}, "that_barrier_plus_the_lowest_site's_formation_energy_eV": {"r²SCAN": -0.14, "HSE06": 0.09, "DD-PBE0": 0.5, "HISS": 0.71, "HSE06, relaxed": 0.14}, "level_(+1/−1)_between_the_lowest_forms,_with_H⁻_alone_at_−1,_from_the_conduction_edge_eV": {"r²SCAN": 0.87, "HSE06": 0.79, "DD-PBE0": 0.42, "HISS": 0.54, "HSE06, relaxed": 0.74}, "that_level_with_the_lower_of_H⁻_and_a_hydroxyl_beside_two_trapped_electrons_eV": {"r²SCAN": 0.7, "HSE06": 0.46, "DD-PBE0": 0.08, "HISS": 0.07, "HSE06, relaxed": 0.42}, "methods_agree_on_that_one's_sign": true, "note_on_it": "In r²SCAN it rests on a shallow trap, whose electrons the band may take in a larger cell.", "diffusivity": {"100 °C": {"log10_of_D_in_cm²/s": {"r²SCAN": -17.9, "HSE06": -18.3, "DD-PBE0": -18.3, "HISS": -20.2, "HSE06, relaxed": -18.4}, "range_in_decades": 2.3, "log10_of_D_at_the_edge": "the same", "proton's_over_deuteron's_in_r²SCAN": 1.8}, "200 °C": {"log10_of_D_in_cm²/s": {"r²SCAN": -14.8, "HSE06": -15.1, "DD-PBE0": -15.2, "HISS": -16.3, "HSE06, relaxed": -15.1}, "range_in_decades": 1.5, "log10_of_D_at_the_edge": "the same", "proton's_over_deuteron's_in_r²SCAN": 1.8}, "300 °C": {"log10_of_D_in_cm²/s": {"r²SCAN": -12.7, "HSE06, relaxed": -13.0}, "range_in_decades": 1.0, "log10_of_D_at_the_edge": "the same", "proton's_over_deuteron's_in_r²SCAN": 1.7}, "400 °C": {"log10_of_D_in_cm²/s": {"r²SCAN": -11.3, "HSE06": -11.6, "DD-PBE0": -11.6, "HISS": -12.1, "HSE06, relaxed": -11.5}, "range_in_decades": 0.8, "log10_of_D_at_the_edge": "the same", "proton's_over_deuteron's_in_r²SCAN": 1.6}}, "Arrhenius_fit_of_D": {"activation_energy_eV": {"r²SCAN": 1.1, "HSE06": 1.12, "DD-PBE0": 1.12, "HISS": 1.34, "HSE06, relaxed": 1.15}, "log10_of_D0_in_cm²/s": {"r²SCAN": -3.1, "HSE06": -3.2, "DD-PBE0": -3.3, "HISS": -2.0, "HSE06, relaxed": -2.9}}, "notes": ["The defect was undone at 57 minima of charge +1, and the film gained under 0.05 eV at each.", "At 1 of the converged sites and tops the run in relaxed HSE06 failed or moved away, so the HSE06 single point stands in, plus the others' mean change on relaxing."], "run_times": ["rough r²SCAN relaxations of a search, in our DFT code, 63 runs (154 atoms): 30 to 376 s each on 4 vCPUs (AMD EPYC, Intel Xeon).", "rough r²SCAN searches for saddles, from guesses or nudged elastic bands, with their descents, in our DFT code, 410 runs (155 atoms): 76 to 3,779 s each on 4 vCPUs (AMD EPYC, Intel Xeon).", "r²SCAN relaxation and single point, in our DFT code, 9 runs (155 atoms): 162 to 533 s each on 8 vCPUs (AMD EPYC, Intel Xeon).", "single points in HSE06, DD-PBE0, HISS, with the search for lower states, in our DFT code, 17 runs (155 atoms): 35 to 65 s each on one H100.", "HSE06 relaxation and single point, in our DFT code, 9 runs (155 atoms): 20 to 33 s each on one H100.", "the whole cell's rough r²SCAN force constants, by finite differences, in our DFT code, 16 runs (155 atoms): 107 to 151 s each on one H100.", "r²SCAN saddle search and single point, in our DFT code, 8 runs (155 atoms): 163 to 428 s each on 8 vCPUs (AMD EPYC, Intel Xeon).", "HSE06 saddle search and single point, in our DFT code, 8 runs (155 atoms): 26 to 29 s each on one H100.", "the molecule H₂ in each method, in our DFT code (2 atoms): 237 s on 8 vCPUs (Intel Xeon)."]}